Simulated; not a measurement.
{"formula": "In2BiTe", "space_group": "Cmcm", "property": "Bader charges", "method": {"name": "r²SCAN+rVV10, with Bader's analysis of the density", "program": "our DFT code", "known_error": "In our tests on over 100 crystals, our DFT code's and VASP's mean charges of an element differed by 0.01 e in the median, and by about 0.3 e at most, in perchlorates, where our DFT code's match a calculation with all the electrons."}, "notes": ["Sites are numbered by element in the order of the structure's list, and are given only where an element's atoms differ by 0.05 e or more.", "A Bader charge is not an oxidation state: in a salt it's usually smaller, and in an alloy it also counts how the atoms share the space.", "Our own script averages the atoms' charges, and gives any maximum of the density on a bond between two like atoms of a non-metal or metalloid to those atoms.", "Electrons between the atoms, as in an electride, count as an atom's unless the density has a maximum there.", "The values leave out spin–orbit coupling."], "structure": {"cell": {"a": 4.617, "b": 18.112, "c": 6.227}, "sites": [["In", "4c", 0, 0.0868, 0.25], ["In", "4c", 0, 0.3159, 0.25], ["Bi", "4c", 0, 0.6897, 0.25], ["Te", "4c", 0, 0.9275, 0.25]], "relaxed_in": "r²SCAN+rVV10", "starting_structure": "a calculated one from the Alexandria database"}, "values": {"mean_charges_e": {"In": 0.54, "Bi": -0.37, "Te": -0.71}, "charges_of_unlike_sites_e": {"In1": 0.58, "In2": 0.5}, "mean_basin_volumes_Å3": {"In": 25.7, "Bi": 36.5, "Te": 42.3}}, "ground_state": {"method": "r²SCAN+rVV10", "program": "our DFT code", "energy_above_hull_meV_per_atom": 76, "magnetic_order": "none"}, "notes_on_the_results": {"notes": ["The remaining notes are on the crystal's structure and ground state.", "The crystal's relaxation began in space group Pnma with 16 atoms in the primitive cell, and ended within 0.03 Å of the higher symmetry of space group Cmcm."]}, "run_times": {"this_property": ["Our DFT code, r²SCAN+rVV10 single point with Bader charges (8 atoms, 360 k-points): 20 s on 16 vCPUs (AMD EPYC)."]}}